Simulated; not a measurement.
{"formula": "Ti2Ni3Si4", "space_group": "Cmce", "property": "optical response and colour of a metal", "method": {"name": "r²SCAN", "program": "dft", "known_error": "In our tests on 21 metals, its reflectance near 633 nm missed the measured one by 4 percentage points in the median, but by 19 to 28 in copper, TiN and AuAl₂, and in an earlier test by 38 in VN."}, "notes": ["The spectrum is that of independent particles, without local fields or spin–orbit coupling. The free electrons' damping isn't calculated, but taken as 0.1 eV. The transitions between bands are smeared by 0.1 eV, and their lifetimes, which would smooth peaks and dips, are left out.", "A reflectance is a flat surface's at normal incidence, and the colour is that of its mirror reflection in daylight. They and ε are means over polarisations. The film is free-standing and has that mean ε, and the sunlight is AM1.5G. The sphere is far smaller than the wavelength, and a value for a range is a mean over photon energy.", "The lowest plasmon is taken as the first energy at which ε₁ rises through zero with an ε₂ under 2, or under 5 if that zero is sharp. The strongest peak of energy loss can lie far higher. Over 8 eV ε₁ often grazes zero, so the plasmon can be many eV wide, and another zero could have counted. Its energy hasn't been tested against measurement."], "values": {"unscreened_plasma_energy_of_free_electrons_eV": 2.81, "least_unscreened_plasma_energy_over_polarisations_eV": 2.21, "polarisation_of_plasmon_and_onset": "along a", "lowest_plasmon_eV": 19.94, "interband_onset_eV": null, "reflectance_percent": {"450 nm": 46, "550 nm": 48, "633 nm": 50, "650 nm": 50}, "permittivity_at_633_nm": {"ε1": 5.5, "ε2": 20}, "interband_ε2": {"0.5 eV": 50, "0.75 eV": 38, "1 eV": 32, "1.25 eV": 30, "1.5 eV": 24, "2 eV": 20, "3 eV": 16, "5 eV": 11}, "colour_CIELAB": {"L*": 75, "a*": 1, "b*": 1, "C*": 2}, "sunlight_absorbed_by_an_opaque_piece_percent": 47, "daylight_through_a_10_nm_film_percent": 25, "width_of_hyperbolic_range_eV": 0.0, "absorption_of_a_small_sphere_in_water_um2_per_um3": {"400 to 700 nm": 12, "700 to 1350 nm": 5.0}, "mean_interband_ε2_from_800_to_2500_nm": 34}, "structure": {"cell": {"a": 5.032, "b": 13.348, "c": 6.654}, "sites": [["Ti", "8f", 0, 0.0987, 0.4009], ["Ni", "4a", 0, 0, 0], ["Ni", "8e", 0.25, 0.2673, 0.25], ["Si", "8e", 0.25, 0.4369, 0.25], ["Si", "8f", 0, 0.178, 0.0243]], "relaxed_in": "r²SCAN", "starting_structure": "a guess, made by putting other elements into another crystal's structure, and relaxing or resizing it with learned potentials"}, "ground_state": {"method": "r²SCAN", "program": "dft", "energy_above_hull_meV_per_atom": 0, "magnetic_order": "none"}, "notes_on_the_results": {"notes": ["The free electrons' plasma energy is 2.81 eV (3.2 along a, 2.2 along b and 2.9 along c). The plasmon is given for light polarised along a, where the crystal conducts best. That polarisation's ε₁ first rises through zero at 0.67 eV, but with an ε₂ of 22 that is too damped to count as a plasmon. The lowest zero that is sharp, or has little loss, is the plasmon at 19.94 eV.", "For light polarised along a, the ε₂ of the transitions between bands is already over 1 at 0.3 eV, the lowest energy that is looked at, so no onset is given. A clear window, in which it stays under 1 just above the plasmon, is looked for only where the plasmon lies under 5 eV.", "At 633 nm, depending on the polarisation, it reflects 52% along a, 47% along b and 52% along c, a contrast of 5 points.", "The absorption of a small sphere of it in water has no strong, clear peak between 0.5 and 5 eV, but rises to 42 μm² per μm³ by 5 eV. The sphere's plasmon needs ε₁ near −3.5 and a small ε₂.", "From 4.95 eV to 6.38 eV, ε₁ is negative for one polarisation and positive for another, and that is the widest of several such stretches. But to count as hyperbolic it has to be larger in size than ε₂ in both, and no such range is 0.05 eV wide. Within that stretch it comes nearest at 5.76 eV, where ε is 1.1 + 10i along a, −0.35 + 11i along b and −0.83 + 9.6i along c."]}, "run_times": {"this_property": ["r²SCAN single point with independent-particle optics (18 atoms, 320 k-points, 80-point k-mesh for the optics, 218 bands, k·p interpolation between the k-points): 60 s on 16 vCPUs (AMD EPYC)."]}}